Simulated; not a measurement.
{"formula": "Tl2HgSnSe4", "space_group": "I-42m", "property": "phonon spectrum", "method": {"name": "harmonic phonons by finite displacements in r²SCAN+rVV10", "program": "The DFT code for the forces and phonopy 4.13 for the interpolation, with our own scripts for the force constants and sums", "known_error": "In our tests of r²SCAN on insulators without moments, the highest optical frequency at Γ, without any longitudinal shift, was typically 1.3% from the measured one (91 crystals) and the entropy at 298 K 1.2% (62), with nine in ten within about 6 and 4%, but one soft polar mode was 30% too low."}, "notes": ["The force constants are from frozen waves at 4 distinct wavevectors, on a superlattice that is at least 13 Å across.", "The LO–TO splitting is from Born charges and ε∞ found by perturbation theory with r²SCAN.", "The optical frequencies at Γ are without the shift of the longitudinal modes.", "The sums over the modes are given whether or not the crystal survives to each temperature, and leave out anharmonicity and thermal expansion.", "An instability between the calculated wavevectors could be missed, as could a weak one to a uniform strain.", "The Debye temperature is that of a Debye spectrum with the same mean frequency, and can lie far from the usual one, which rests on the sound waves.", "Wavevectors q are in the reciprocal axes of the conventional cell.", "The vibrations are calculated without spin–orbit coupling, which can shift them with such heavy atoms.", "The remaining notes are on the crystal's structure and ground state.", "Without spin–orbit coupling, a narrow gap in r²SCAN+rVV10 of a compound of Sb, Te, Hg or Tl can be too wide as well as too narrow."], "caution": "Some of these results are doubtful; see the notes after them.", "structure": {"cell": {"a": 8.029, "c": 6.931}, "sites": [["Tl", "4c", 0, 0.5, 0], ["Hg", "2a", 0, 0, 0], ["Sn", "2b", 0, 0, 0.5], ["Se", "8i", 0.1749, 0.1749, 0.2681]], "relaxed_in": "r²SCAN+rVV10", "starting_structure": "a calculated one from the Materials Project"}, "values": {"has_imaginary_modes": false, "highest_frequency_cm-1": 248, "optical_frequencies_at_gamma_cm-1": [25, 28, 28, 30, 30, 38, 54, 54, 84, 96, 96, 98, 98, 114, 114, 140, 142, 187, 221, 221, 237], "highest_longitudinal_frequency_at_gamma_cm-1": 248, "frequencies_at_zone_boundary_cm-1": {"q = (0, 0, 1)": [14, 14, 18, 32, 32, 41, 46, 46, 66, 66, 66, 75, 98, 98, 104, 106, 119, 119, 143, 145, 188, 225, 225, 235], "q = (1/2, 1/2, 0)": [17, 25, 27, 29, 34, 35, 37, 43, 59, 60, 62, 83, 87, 101, 102, 105, 121, 125, 140, 141, 187, 220, 230, 237], "q = (1/2, 0, 1/2)": [19, 23, 30, 34, 39, 41, 48, 52, 57, 62, 68, 76, 83, 88, 90, 92, 121, 128, 146, 150, 190, 222, 224, 238]}, "dispersion_cm-1": {"(ζ, 0, 0)": {"ζ = 0": [0, 0, 0, 25, 28, 29, 30, 30, 38, 54, 65, 84, 96, 98, 98, 109, 114, 125, 140, 142, 187, 221, 229, 237], "ζ = 1/4*": [6, 11, 24, 26, 28, 30, 33, 33, 44, 56, 61, 84, 93, 98, 101, 108, 115, 125, 140, 142, 187, 221, 228, 237], "ζ = 1/2*": [11, 18, 25, 29, 32, 34, 39, 48, 55, 55, 61, 82, 92, 97, 104, 106, 117, 123, 142, 143, 188, 223, 226, 236], "ζ = 3/4*": [13, 18, 19, 30, 33, 40, 43, 47, 62, 63, 65, 78, 96, 97, 104, 106, 118, 121, 142, 144, 188, 225, 225, 235], "ζ = 1": [14, 14, 18, 32, 32, 41, 46, 46, 66, 66, 66, 75, 98, 98, 104, 106, 119, 119, 143, 145, 188, 225, 225, 235]}, "(ζ, ζ, 0)": {"ζ = 0": [0, 0, 0, 25, 28, 29, 30, 30, 38, 54, 65, 84, 96, 98, 98, 109, 114, 125, 140, 142, 187, 221, 229, 237], "ζ = 1/8*": [6, 9, 18, 26, 29, 29, 30, 32, 41, 53, 64, 84, 93, 99, 101, 108, 115, 124, 140, 142, 187, 220, 229, 237], "ζ = 1/4*": [12, 18, 27, 29, 29, 32, 33, 39, 46, 54, 64, 84, 90, 100, 104, 106, 117, 123, 141, 142, 187, 220, 229, 237], "ζ = 3/8*": [15, 23, 28, 29, 32, 34, 35, 45, 51, 59, 63, 83, 88, 101, 103, 105, 120, 124, 141, 141, 187, 220, 230, 237], "ζ = 1/2": [17, 25, 27, 29, 34, 35, 37, 43, 59, 60, 62, 83, 87, 101, 102, 105, 121, 125, 140, 141, 187, 220, 230, 237]}, "(0, 0, ζ)": {"ζ = 0": [0, 0, 0, 28, 28, 30, 30, 37, 38, 54, 54, 84, 96, 96, 98, 100, 114, 114, 142, 169, 187, 221, 221, 248], "ζ = 1/4*": [0, 0, 30, 30, 34, 34, 34, 42, 47, 57, 57, 81, 89, 93, 93, 97, 116, 116, 145, 164, 189, 221, 221, 246], "ζ = 1/2": [14, 14, 29, 29, 42, 42, 44, 52, 63, 63, 66, 78, 81, 89, 89, 97, 119, 119, 147, 154, 190, 222, 222, 242], "ζ = 3/4*": [5, 5, 30, 34, 34, 45, 45, 48, 63, 66, 66, 78, 93, 93, 98, 100, 121, 121, 144, 147, 189, 224, 224, 236], "ζ = 1": [14, 14, 18, 32, 32, 41, 46, 46, 66, 66, 66, 75, 98, 98, 104, 106, 119, 119, 143, 145, 188, 225, 225, 235]}}, "density_of_states": {"bin_width_cm-1": 20, "percent_of_modes": [5, 20, 15, 8, 17, 5, 6, 8, 0, 4, 0, 12, 1]}, "mean_frequency_cm-1": 96, "mean_frequency_by_element_cm-1": {"Tl": 40, "Hg": 57, "Sn": 140, "Se": 123}, "debye_temperature_of_the_mean_frequency_K": 184, "widest_gap_cm-1": 30, "branch_groups": [{"branches": 18, "range_cm-1": [0, 131], "kinetic_energy_percent": {"Se": 43, "Tl": 33, "Hg": 15}}, {"branches": 2, "range_cm-1": [138, 169], "kinetic_energy_percent": {"Se": 83, "Hg": 13}}, {"branches": 1, "range_cm-1": [187, 190], "kinetic_energy_percent": {"Se": 99}}, {"branches": 3, "range_cm-1": [220, 248], "kinetic_energy_percent": {"Se": 54, "Sn": 45}}], "zero_point_energy_meV_per_atom": 17.8, "vibrational_free_energy_meV_per_atom": {"50 K": 15, "100 K": 4, "200 K": -32, "298 K": -79, "600 K": -269, "1000 K": -581}, "vibrational_entropy_J_per_K_mol_atoms": {"50 K": 13.7, "100 K": 26.1, "200 K": 41.6, "298 K": 51.2, "600 K": 68.4, "1000 K": 81.1}, "isochoric_heat_capacity_J_per_K_mol_atoms": {"50 K": 14.9, "100 K": 20.6, "200 K": 23.6, "298 K": 24.3, "600 K": 24.8, "1000 K": 24.9}, "isochoric_specific_heat_at_298_K_J_per_g_K": 0.186, "mean_on_site_force_constant_N_per_m": {"Tl": 24, "Hg": 61, "Sn": 186, "Se": 85}, "rms_displacement_along_one_axis_at_298_K_Å": null, "rms_displacement_along_one_axis_at_0_K_Å": null, "rms_displacement_by_axis_at_298_K_Å": null}, "ground_state": {"method": "r²SCAN+rVV10", "program": "dft", "energy_above_hull_meV_per_atom": 0, "magnetic_order": "none"}, "notes_on_the_results": {"notes": ["No mode is imaginary at the wavevectors that were calculated. Between them the interpolation dips to 9i cm⁻¹ in a few modes, which is probably its own error. Calculated directly at q = (0, 0, 1/2), where it gave 9i, the lowest mode is 14 cm⁻¹.", "The zone's boundary is listed only where a wave doubles the cell. The softest mode there has 51% of its kinetic energy on Tl and 43% on Hg, and moves the atoms mostly perpendicular to c. Hg moves furthest.", "The displacements are unsettled and may be far off, and the sums at 50 to 200 K are less sure than the rest, since they rest on the longest waves, which the interpolation makes too soft.", "The dispersion's lines are in the reciprocal axes of the conventional cell, and run from Γ up to the wave that doubles the primitive cell. A point with * is interpolated, which is least sure for the lowest branches, and can make a real mode imaginary. At ζ = 0 the longitudinal modes have their shift for that direction. Here the interpolation may well make the lowest modes too soft."]}, "run_times": {"this_property": ["r²SCAN+rVV10 single point, 2 runs (8 atoms): 26 s (256 k-points) and 29 s (300 k-points) on 4 vCPUs (AMD EPYC).", "r²SCAN+rVV10 single point, 39 runs: from 14 s (8 atoms, 256 k-points) to 91 s (32 atoms, 75 k-points) on 16 vCPUs (AMD EPYC), summing to 25 min.", "r²SCAN DFPT permittivity and Born charges with their ground state (8 atoms, 5×5×5 k-mesh, 7×7×7 k-mesh for the density and further k-points of its own for the field's response): 2.6 min on 4 vCPUs (Intel Xeon 6975P-C).", "phonopy, phonon spectrum and thermal properties from given force constants (8 atoms): 3 s on 4 vCPUs (AMD EPYC).", "phonopy, phonon density of states from given force constants (8 atoms): 3 s on 4 vCPUs (AMD EPYC).", "phonopy, phonon dispersion from given force constants (8 atoms): 3 s on 4 vCPUs (AMD EPYC).", "Together these used 6.8 vCPU-hours."]}}